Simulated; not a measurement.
{"formula": "Cu2HgSnSe3S", "space_group": "Cm", "property": "phonon spectrum", "method": {"name": "harmonic phonons by finite displacements in r²SCAN", "program": "The DFT code for the forces and phonopy 4.13 for the dynamical matrices, with our own scripts for the force constants, their interpolation and the sums", "known_error": "In our tests on crystals that r²SCAN makes metals without moments, the entropy at 298 K was typically 2% from the measured one and at worst 13% too low (13 crystals), the highest optical frequency at Γ, without any longitudinal shift, typically 4% and at worst 14% (14), and the zone's boundary wasn't tested. Those tests had phonopy's usual interpolation, and not this one, which hasn't been tested against measurement. It's least sure for the softest sound waves, which it can make too stiff or too soft, and so for the displacements, above all in layers, chains or molecules."}, "notes": ["The force constants are from frozen waves at 6 distinct wavevectors, on a superlattice that is at least 11 Å across.", "The electrons are smeared by 0.15 eV, which weakens any anomaly that comes from the Fermi surface.", "The sums over the modes are given whether or not the crystal survives to each temperature, and leave out anharmonicity, thermal expansion and the electrons' part.", "The k-points can move a metal's low modes far: in our tests a denser mesh raised one by half in one metal, and made a large imaginary one real in another.", "An instability that the Fermi surface causes between the calculated wavevectors could be missed, as could a weak one to a uniform strain.", "The Debye temperature is that of a Debye spectrum with the same mean frequency, and can lie far from the usual one, which rests on the sound waves.", "Wavevectors q are in the reciprocal axes of the conventional cell. After ≡ comes the shortest equivalent one.", "The values leave out spin–orbit coupling.", "The remaining notes are on the crystal's structure and ground state.", "r²SCAN puts Cu's and Ag's filled d levels too high, so such a compound's gap is typically 0.6 to 1.1 eV too narrow, and can close."], "caution": "Some of these results are doubtful; see the notes after them.", "values": {"has_imaginary_modes": false, "highest_frequency_cm-1": 312, "optical_frequencies_at_gamma_cm-1": [37, 39, 49, 64, 78, 78, 123, 124, 136, 161, 162, 168, 169, 174, 176, 191, 216, 222, 248, 272, 307], "frequencies_at_zone_boundary_cm-1": {"q = (0, 0, 1/2)": [28, 30, 39, 48, 50, 58, 67, 71, 94, 107, 130, 135, 159, 162, 165, 170, 176, 179, 192, 217, 228, 248, 275, 311], "q = (1, 0, 1/2)": [30, 33, 36, 43, 49, 54, 63, 71, 107, 116, 125, 136, 151, 158, 170, 173, 173, 179, 195, 216, 224, 249, 277, 310], "q = (1, 0, 0) ≡ (0, 1, 0)": [30, 33, 36, 42, 49, 53, 68, 69, 108, 114, 127, 135, 153, 155, 167, 172, 174, 183, 193, 214, 226, 248, 274, 308], "q = (1/2, 1/2, 1/2)": [34, 38, 42, 53, 60, 68, 70, 75, 104, 106, 120, 130, 157, 159, 166, 170, 179, 181, 188, 220, 223, 251, 277, 312], "q = (1/2, 1/2, 0)": [35, 38, 41, 51, 62, 65, 74, 76, 100, 106, 121, 131, 155, 158, 168, 173, 179, 180, 188, 219, 224, 253, 275, 310]}, "dispersion_cm-1": {"(ζ, 0, 0)": {"ζ = 0": [0, 0, 0, 37, 39, 49, 64, 78, 78, 123, 124, 137, 161, 162, 168, 169, 174, 175, 191, 216, 222, 248, 272, 307], "ζ = 1/4*": [20, 23, 37, 40, 47, 55, 63, 77, 77, 122, 124, 136, 160, 161, 168, 168, 176, 178, 190, 217, 226, 247, 273, 308], "ζ = 1/2*": [29, 34, 40, 45, 56, 59, 73, 73, 89, 116, 122, 136, 157, 158, 168, 169, 179, 179, 192, 217, 225, 250, 275, 309], "ζ = 3/4*": [31, 35, 39, 47, 52, 58, 67, 69, 109, 110, 123, 136, 155, 156, 169, 170, 176, 182, 194, 216, 224, 250, 274, 308], "ζ = 1": [30, 33, 36, 42, 49, 53, 68, 69, 108, 114, 127, 135, 153, 155, 167, 172, 174, 183, 193, 214, 226, 248, 274, 308]}, "(0, ζ, 0)": {"ζ = 0": [0, 0, 0, 37, 39, 49, 64, 78, 78, 123, 124, 137, 161, 162, 168, 169, 174, 175, 191, 216, 222, 248, 272, 307], "ζ = 1/4*": [17, 20, 33, 37, 48, 52, 63, 77, 80, 121, 125, 135, 160, 162, 166, 171, 174, 177, 191, 218, 222, 248, 272, 308], "ζ = 1/2*": [28, 34, 39, 39, 57, 60, 72, 75, 85, 116, 126, 133, 156, 161, 166, 172, 175, 179, 190, 219, 223, 249, 273, 308], "ζ = 3/4*": [32, 36, 36, 42, 55, 59, 65, 72, 102, 114, 126, 134, 154, 158, 167, 172, 175, 182, 192, 217, 225, 249, 274, 308], "ζ = 1": [30, 33, 36, 42, 49, 53, 68, 69, 108, 114, 127, 135, 153, 155, 167, 172, 174, 183, 193, 214, 226, 248, 274, 308]}, "(0, 0, ζ)": {"ζ = 0": [0, 0, 0, 37, 39, 49, 64, 78, 78, 123, 124, 137, 161, 162, 168, 169, 174, 175, 191, 216, 222, 248, 272, 307], "ζ = 1/8*": [13, 14, 26, 38, 40, 49, 63, 76, 77, 123, 125, 136, 161, 161, 168, 169, 174, 176, 192, 216, 223, 248, 272, 308], "ζ = 1/4*": [23, 24, 40, 42, 43, 59, 61, 73, 75, 122, 127, 135, 159, 161, 168, 168, 175, 177, 192, 217, 225, 247, 274, 309], "ζ = 3/8*": [26, 29, 40, 46, 48, 59, 69, 71, 81, 116, 129, 135, 159, 162, 166, 169, 175, 179, 192, 217, 227, 248, 275, 311], "ζ = 1/2": [28, 30, 39, 48, 50, 58, 67, 71, 94, 107, 130, 135, 159, 162, 165, 170, 176, 179, 192, 217, 228, 248, 275, 311]}}, "density_of_states": {"bin_width_cm-1": 20, "percent_of_modes": [0, 11, 11, 12, 2, 6, 8, 7, 17, 5, 4, 4, 4, 4, 0, 4]}, "mean_frequency_cm-1": 140, "mean_frequency_by_element_cm-1": {"Cu": 112, "Hg": 58, "Sn": 136, "Se": 150, "S": 251}, "debye_temperature_of_the_mean_frequency_K": 268, "widest_gap_cm-1": 30, "branch_groups": [{"branches": 12, "range_cm-1": [0, 137], "kinetic_energy_percent": {"Cu": 38, "Hg": 23, "Se": 21, "Sn": 15}}, {"branches": 7, "range_cm-1": [151, 195], "kinetic_energy_percent": {"Se": 74, "Cu": 18}}, {"branches": 2, "range_cm-1": [214, 228], "kinetic_energy_percent": {"Se": 54, "Sn": 39}}, {"branches": 1, "range_cm-1": [247, 253], "kinetic_energy_percent": {"S": 80}}, {"branches": 1, "range_cm-1": [272, 277], "kinetic_energy_percent": {"S": 85, "Cu": 14}}, {"branches": 1, "range_cm-1": [307, 312], "kinetic_energy_percent": {"S": 83, "Sn": 15}}], "zero_point_energy_meV_per_atom": 26.0, "vibrational_free_energy_meV_per_atom": {"50 K": 25, "100 K": 18, "200 K": -7, "298 K": -44, "600 K": -200, "1000 K": -466}, "vibrational_entropy_J_per_K_mol_atoms": {"50 K": 7.4, "100 K": 17.0, "200 K": 31.1, "298 K": 40.4, "600 K": 57.4, "1000 K": 70.0}, "isochoric_heat_capacity_J_per_K_mol_atoms": {"50 K": 10.2, "100 K": 17.6, "200 K": 22.5, "298 K": 23.8, "600 K": 24.6, "1000 K": 24.8}, "isochoric_specific_heat_at_298_K_J_per_g_K": 0.266, "mean_on_site_force_constant_N_per_m": {"Cu": 58, "Hg": 63, "Sn": 173, "Se": 119, "S": 128}, "rms_displacement_along_one_axis_at_298_K_Å": {"Cu": 0.142, "Hg": 0.153, "Sn": 0.103, "Se": 0.111, "S": 0.11}, "rms_displacement_along_one_axis_at_0_K_Å": {"Cu": 0.055, "Hg": 0.045, "Sn": 0.039, "Se": 0.044, "S": 0.052}, "rms_displacement_by_axis_at_298_K_Å": {"Cu": {"a": 0.141, "b": 0.136, "c": 0.144}, "Hg": {"a": 0.159, "b": 0.153, "c": 0.15}, "Sn": {"a": 0.106, "b": 0.105, "c": 0.101}, "Se": {"a": 0.113, "b": 0.109, "c": 0.112}, "S": {"a": 0.107, "b": 0.113, "c": 0.102}}}, "structure": {"cell": {"a": 8.185, "b": 8.199, "c": 6.979, "beta": 125.59}, "sites": [["Cu", "4b", 0, 0.2354, 0], ["Hg", "2a", 0.4898, 0, 0.4815], ["Sn", "2a", 0.9987, 0, 0.4839], ["Se", "2a", 0.611, 0, 0.1987], ["Se", "4b", 0.1371, 0.2431, 0.7715], ["S", "2a", 0.0982, 0, 0.2107]], "relaxed_in": "r²SCAN", "starting_structure": "a calculated one from the Open Quantum Materials Database"}, "ground_state": {"method": "r²SCAN", "program": "dft", "energy_above_hull_meV_per_atom": 11, "magnetic_order": "none"}, "notes_on_the_results": {"notes": ["For the interpolation, each force constant is shared among its pair's periodic images, with weights that fall as the seventh power of their distance, and the shares are then adjusted to meet Born and Huang's conditions of rotational invariance and zero stress. That leaves the modes at the superlattice's own wavevectors as they were calculated.", "The zone's boundary is listed only where a wave doubles the cell. The softest mode there has 69% of its kinetic energy on Hg, 14% on Se and 10% on Cu, and moves the atoms mostly along a. Hg moves furthest.", "It's calculated as a metal, without LO–TO splitting, so if the real crystal has a gap, the top of each band of modes may be too low.", "The dispersion's lines are in the reciprocal axes of the conventional cell, and run from Γ up to the wave that doubles the primitive cell. A point with * is interpolated, which is least sure for the lowest branches, and can make a real mode imaginary, or an imaginary one real."]}, "run_times": {"this_property": ["r²SCAN single point, 121 runs: from 27 s (8 atoms, 576 k-points) to 1.7 min (16 atoms, 288 k-points) on 16 vCPUs, summing to 2.3 h.", "phonopy, phonon spectrum and thermal properties from given force constants (8 atoms): 1 s on 4 vCPUs (Intel Xeon).", "phonopy, phonon spectrum and thermal properties from given force constants (8 atoms): 1 s on 1 vCPU (Intel Xeon).", "phonopy, phonon density of states from given force constants (8 atoms): 1 s on 1 vCPU (Intel Xeon).", "phonopy, phonon dispersion from given force constants (8 atoms): 1 s on 1 vCPU (Intel Xeon).", "Together these used 37 vCPU-hours."]}}